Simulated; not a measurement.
{"formula": "Ca3Pd4Si2", "space_group": "C2/m", "property": "Bader charges", "method": {"name": "r²SCAN, with Bader's analysis of the density", "program": "our DFT code", "known_error": "In our tests on over 100 crystals, our DFT code's and VASP's mean charges of an element differed by 0.01 e in the median, and by about 0.3 e at most, in perchlorates, where our DFT code's match a calculation with all the electrons."}, "notes": ["Sites are numbered by element in the order of the structure's list, and are given only where an element's atoms differ by 0.05 e or more.", "A Bader charge is not an oxidation state: in a salt it's usually smaller, and in an alloy it also counts how the atoms share the space.", "Our own script averages the atoms' charges, and gives any maximum of the density on a bond between two like atoms of a non-metal or metalloid to those atoms.", "Electrons between the atoms, as in an electride, count as an atom's unless the density has a maximum there."], "structure": {"cell": {"a": 10.476, "b": 4.181, "c": 8.507, "beta": 101.56}, "sites": [["Ca", "2a", 0, 0, 0], ["Ca", "4i", 0.3825, 0, 0.6151], ["Pd", "4i", 0.0977, 0, 0.6404], ["Pd", "4i", 0.278, 0, 0.9148], ["Si", "4i", 0.3158, 0, 0.2156]], "relaxed_in": "r²SCAN", "starting_structure": "a calculated one from the Alexandria database"}, "values": {"mean_charges_e": {"Ca": 1.4, "Pd": -1.03, "Si": -0.04}, "charges_of_unlike_sites_e": {"Ca1": 1.44, "Ca2": 1.38, "Pd1": -1.13, "Pd2": -0.93}, "mean_basin_volumes_Å3": {"Ca": 14.3, "Pd": 24.6, "Si": 20.6}}, "ground_state": {"method": "r²SCAN", "program": "our DFT code", "energy_above_hull_meV_per_atom": 63, "magnetic_order": "none"}, "run_times": {"this_property": ["Our DFT code, r²SCAN single point with Bader charges (9 atoms, 480 k-points): 12 s on 16 vCPUs (AMD EPYC)."]}}